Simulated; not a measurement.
{"formula": "TeSe2O6", "space_group": "P2_1/c", "property": "surface energy and band edges", "of": {"face": "(1 1 1)", "termination": "O, with 2 O at 0.92 Å and O at 1.29 Å beneath it as cut"}, "method": {"name": "r²SCAN on a slab", "program": "dft"}, "notes": ["The cut isn't flat, but goes round some atoms.", "The cut breaks 6.3 Te–O (2.15 to 2.17 Å) bonds per nm², for the two new faces together.", "The slab is bare and stoichiometric. A learned potential (PET-OMat) chose its cut and starting positions, from which r²SCAN relaxed it, with its middle held.", "The values leave out spin–orbit coupling.", "The remaining notes are on the crystal's structure and ground state.", "The gap in r²SCAN is typically 20 to 30% too narrow, by our tests.", "With spin–orbit coupling a gap in r²SCAN is usually too narrow, so it needn't be nearer the real one than the gap without."], "caution": "Some of these results are doubtful; see the notes after them.", "values": {"surface_energy_J_per_m2": null, "ionisation_energy_eV": null, "electron_affinity_eV": null}, "structure": {"cell": {"a": 4.93, "b": 8.901, "c": 7.157, "beta": 109.36}, "sites": [["Te", "2a", 0, 0, 0], ["Se", "4e", 0.3584, 0.1459, 0.6765], ["O", "4e", 0.0958, 0.0486, 0.7306], ["O", "4e", 0.2504, 0.1723, 0.1893], ["O", "4e", 0.37, 0.6478, 0.5986]], "relaxed_in": "r²SCAN", "starting_structure": "a calculated one from the Open Quantum Materials Database", "slab": {"atoms": 108, "thickness_A": 18.8, "surface_cell": {"a": 9.95, "b": 10.17, "gamma": 69.2}}}, "ground_state": {"method": "r²SCAN", "program": "dft", "energy_above_hull_meV_per_atom": 72, "magnetic_order": "none"}, "notes_on_the_results": {"notes": ["More than 3.5 Å below the face, neighbouring atoms move 1.0 Å against each other as the slab relaxes, so it may no longer be a piece of this crystal. So its figures are unreliable, and none is given as a value."], "on_the_method": {"known_error": "None applies, since it gives no value."}}, "run_times": {"this_property": ["The learned potential PET-OMat, first guess at the structure, which DFT may not use (18 atoms): 13 s on 4 vCPUs (Intel Xeon).", "The learned potential PET-OMat, screening and relaxations of candidate slabs, 4 runs: from 2.3 min (at most 128 atoms, 1 face) to 10 min (at most 128 atoms, 13 faces) on 16 vCPUs, summing to 24 min.", "r²SCAN relaxation in a fixed cell, 5 runs (cell with vacuum): from 61 s (72 atoms, 4 k-points, 10 steps) to 8.4 min (180 atoms, 4 k-points, 18 steps) on 16 vCPUs, summing to 20 min.", "r²SCAN single point, 9 runs: from 16 s (36 atoms, 24 k-points) to 3.0 min (90 atoms, 48 k-points, cell with vacuum) on 16 vCPUs, summing to 9.9 min.", "r²SCAN single point, 2 runs (18 atoms): 15 s (36 k-points) and 20 s (48 k-points) on 4 vCPUs (Intel Xeon).", "r²SCAN single point with band energies, 2 runs (bands at 14 k-points, cell with vacuum): 2.0 min (108 atoms, 6 k-points) and 7.9 min (180 atoms, 4 k-points) on 16 vCPUs (Intel Xeon).", "r²SCAN single point with band energies, 2 runs (18 atoms, bands at 1 k-point): 9 s (24 k-points) and 11 s (40 k-points) on 4 vCPUs (Intel Xeon).", "HSE06 single point with band energies (18 atoms, 40 k-points, bands at 2 k-points): 1.9 min on 16 vCPUs (Intel Xeon).", "Together these used 18 vCPU-hours.", "These runs were for 3 cuts of its faces together."]}}